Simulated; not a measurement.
{"formula": "ZrPdAuGa", "space_group": "F-43m", "property": "Mössbauer parameters", "of": {"nucleus": "197Au"}, "method": {"name": "r²SCAN", "program": "dft", "known_error": "In our tests on ten salts, and no alloy, its splittings missed the measured ones by 0.4 mm/s on average, and by as much where they were small."}, "notes": ["The parameters are for atoms at rest. They are calculated with harder PAW data than usual. Velocities are for the γ ray of 77.3 keV.", "The line was fitted to shifts from −1.47 to +2.45 mm/s, so one outside that range may be further off.", "The values leave out spin–orbit coupling."], "structure": {"cell": {"a": 6.514}, "sites": [["Zr", "4a", 0, 0, 0], ["Pd", "4c", 0.25, 0.25, 0.25], ["Au", "4d", 0.75, 0.75, 0.75], ["Ga", "4b", 0.5, 0.5, 0.5]], "relaxed_in": "r²SCAN", "starting_structure": "a calculated one from the Alexandria database"}, "values": {"sites": {"Au": {"isomer_shift_mm_per_s": null, "quadrupole_splitting_mm_per_s": 0}}}, "ground_state": {"method": "r²SCAN", "program": "dft", "energy_above_hull_meV_per_atom": 109, "magnetic_order": "none"}, "notes_on_the_results": {"notes": ["At Au the isomer shift comes out as +4.58 mm/s.", "By Löwdin's projections, Au's d orbitals hold 9.53 electrons. These counts move charge from anions to cations, so they compare only between sites with like neighbours, and to about 0.03 electron.", "The isomer shift is against a source in Pt, from the density at the nucleus by a straight line that is fitted to the measured shifts of 12 sites. It misses those by nearly a fifth of their range, so the shift isn't given as a value."]}, "run_times": {"this_property": ["r²SCAN single point with electric field gradients, 2 runs (4 atoms, 800 eV cutoff): 48 s (18×18×18 k-mesh) and 94 s (24×24×24 k-mesh) on 4 vCPUs (AMD EPYC).", "r²SCAN single point (4 atoms, 15×15×15 k-mesh): 17 s on 4 vCPUs (AMD EPYC).", "Together these used 11 vCPU-minutes."]}}